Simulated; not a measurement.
{"film": "amorphous In–Ga oxide (In:Ga = 3:1)", "defect": "two H in an oxygen vacancy", "method": "Plane-wave PAW DFT in VASP 6.6.1, with the potentials In_d, Ga_d_GW, Zn, O and H, at 450 eV, in a periodic amorphous cell of about 72 metal atoms, made self-consistent at the one k-point (¼, ¼, ¼). Each run begins with a rough one in PBEsol, which in a charged cell gives a BRMIX warning, as it starts from neutral atoms. Every run is a single point at a structure that r²SCAN relaxed in our DFT code, in a cell that a learned potential had quenched. A defect's structure is a minimum from a search about one site. It needn't be the lowest there, nor its charge the stable one. The cell has one defect for about 100 O, and a uniform background cancels any charge. Its O are matched to the perfect film's by the least movement, which also names any vacant site, and a distance from the defect is from the nearest of that site and its H. r²SCAN and LAK are meta-GGAs, and HSE06 is a screened hybrid. A shift is a core electron's binding energy, as XPS sees it, less its element's mean in the perfect cell. An initial-state shift has no hole, and is that of the depth of r²SCAN's 1s level, for the metals too. A shift with the hole comes from the cost in total energy of taking an electron from one atom's O 1s, In 3d, Ga 2p or Zn 2p shell and out of the cell, while the valence electrons relax, without spin, and the atoms and the other core electrons are held. That cost less the 1s level's depth is set against its mean over eight O, or two atoms of that metal, drawn at random from the perfect cell, and the difference is added to the initial-state shift. A defect's cell is aligned with the perfect one on the levels of the half of the atoms that lie furthest from the defect. The atoms described are any hydroxyl's O, the nearest metal to any H on metal and, where electrons are trapped, the nearby metal or pair of metals whose spheres gain most s electrons in r²SCAN. Beside an H, those must also match the metals that hold the electrons in our DFT code. If that leaves no O or no metal, the most changed one is added, which is that within 4 Å whose 1s level the defect moves most, up or down. In, Ga and Zn count as bonded to O within 2.65, 2.35 and 2.5 Å, and to H within 2.45, 2.2 and 2.25, and H to O within 1.3.", "film's_making": "The film is modelled by 8 cubic, periodic and stoichiometric cells of 180 atoms, with no surface and no hydrogen of their own. A learned potential cooled each from a melt, at 10 K/ps from 1,900 to 700 K, at no pressure. r²SCAN relaxed the cells to zero pressure, though a cube keeps a shear stress of about 1 GPa, and aged them: it put a vacancy (neutral, and +2) or a proton at each O, or a hydride beside each metal atom, relaxed, undid that and relaxed again, and kept any form that was over 0.04 eV lower with no O–O or metal–metal bond. A wider search can still find lower ones. A sputtered or ALD film isn't made so, and its structure may differ.", "known_errors": "An initial-state shift can have the wrong sign beside a defect: in our first 450 or so defects, r²SCAN's hole added 0.4 to 1.0 eV at a hydroxyl, and took 0.3 to 1.0 eV from a metal with trapped electrons, 0.2 ± 0.1 from a hydride's metal and 0.1 ± 0.2 from an O beside a vacancy. Beside a charged defect that was alone, with no free carriers, the shifts would be roughly 0.2 eV higher for each positive charge and lower for each negative one, which can be 100% of them, and that isn't added. The few drawn atoms leave the zero of the shifts with a hole unsure by about 0.04 eV, or 8% of a shift of 0.5 eV. In five defects' cells, a cutoff of 600 eV or four k-points moved r²SCAN's shifts by at most 0.01 eV, or 2% of their mean size. Between gases, such shifts were within about 5% of those of PySCF with all electrons, though each metal had only two or three gases. No larger cell was tried, and no second code has repeated a film.", "lab_check": "Against hydroxyls' measured O 1s shifts in eight crystalline hydroxides and oxyhydroxides, r²SCAN's were 14% (0.16 eV) off on average, mostly too small, which passes our bar of 25%. LAK's and HSE06's were 12% off. In amorphous InGaZnO₄, ZnGa₂O₄ and ZnAl₂O₄, seven separations of O 1s from a metal's line, less the same in that metal's own oxide, were 92% (0.23 eV) off in r²SCAN, which misses that bar, though the sources themselves scatter by 0.1 to 0.3 eV. The shifts of metal–metal bonds in GaSe and InSe had the right sign and were 33% too small, but are too few for a test. No shift at a vacancy or a hydride was checked.", "series": "XPS shifts: pairs of H in oxygen vacancies in amorphous In–Ga oxide (In:Ga = 3:1)", "cell": {"name": "cell 4, site 170", "atoms_with_no_defect": "In54 Ga18 O108", "side_Å": 13.26, "film's_density_g/cm³": 6.51}, "charge": "+2", "hydrogen_is": "one H on metal and a hydroxyl", "metals_about_the_vacant_site_in_the_perfect_film": "In3", "atoms_within_4_Å_of_the_defect_or_described_below,_by_their_numbers_in_this_cell,_xyz_in_Å": "the vacant site: 0.15 0.10 -0.04; H 179: 0.00 0.00 0.00; H 180: 2.89 -2.79 -1.08; O 151: 3.43 -2.01 -1.32; In 12: 1.47 -0.82 -0.83; O 170: 1.35 -2.68 0.05; In 23: -0.99 -0.93 1.47; In 20: -1.44 1.58 -0.70; In 49: 4.28 -1.41 0.58; Ga 70: 5.16 -2.85 -2.33; O 134: 4.32 -4.74 -2.03; O 121: -2.56 0.28 0.57; O 98: 2.59 -0.09 1.02; O 114: -1.77 -0.06 -2.08; O 100: 5.71 -3.14 -0.47; O 128: -0.40 0.71 2.80; O 76: 0.20 2.57 -1.61; O 103: 3.90 -2.77 -3.84; In 21: 4.60 -4.89 0.11; O 73: 1.10 -4.79 -2.47; O 117: -1.75 -2.49 0.08; O 160: 2.15 0.42 -2.31; O 112: 0.54 -2.03 -2.87; O 178: 3.73 -2.92 1.87; O 133: 2.68 -5.23 0.90; In 24: -0.12 -3.74 -0.81; In 44: 2.86 -4.81 -3.63; O 102: 0.58 -1.90 2.59; O 93: -0.87 3.09 0.88; In 5: 2.38 -1.23 -3.96; In 1: 1.66 -3.72 1.99; In 2: -3.08 -1.31 -1.10; In 19: 1.76 -0.26 3.26; In 42: 3.40 1.82 0.53; In 0: 0.29 2.77 2.62; O 77: 1.97 3.15 1.28; O 164: 6.05 -1.18 -2.53; O 81: 4.80 0.51 -0.58; In 27: 0.94 1.87 -3.45", "atoms": [{"line": "O 1s of atom 151", "is": "a hydroxyl's O", "neighbours_(and_how_many_O_each_metal_has)": "In at 2.17 Å (6 O), Ga at 2.17 Å (6 O), In at 2.34 Å (5 O); H at 0.979 Å", "from_the_defect_Å": 0.98, "in_the_perfect_film": "Ga at 1.93 Å (5 O), In at 2.08 Å (6 O), In at 2.14 Å (5 O)", "moved_from_there_Å": 0.13, "initial-state_shift_in_r²SCAN_eV": 0.91, "of_which_the_change_from_the_perfect_film_eV": 1.59, "shift_with_the_hole_eV": {"r²SCAN": 1.48, "LAK": 1.61, "HSE06": 1.49}}, {"line": "In 3d of atom 12", "is": "the nearest metal to an H on metal", "neighbours": "O at 2.05, 2.06, 2.28, 2.34 and 2.55 Å; H at 1.88 Å; nearest metal In at 3.19 Å", "from_the_defect_Å": 1.8, "in_the_perfect_film": "O at 2.06, 2.06, 2.11, 2.14 and 2.33 Å; nearest metal In at 3.08 Å", "moved_from_there_Å": 0.3, "initial-state_shift_in_r²SCAN_eV": 0.72, "of_which_the_change_from_the_perfect_film_eV": 1.04, "shift_with_the_hole_eV": {"r²SCAN": 0.47, "LAK": 0.5, "HSE06": 0.49}}], "other_atoms_within_4_Å": {"columns": "the atom (and its neighbours), its distance from the defect in Å, its initial-state shift in r²SCAN, and the change in that from the perfect film, in eV", "rows": ["O 170 (In3) 1.91 -0.14 0.40", "In 23 (5 O and 1 H, was 6 O) 2.00 0.46 0.63", "In 20 (5 O and 1 H, was 6 O) 2.25 0.20 0.68", "In 49 (6 O) 2.57 0.19 0.49", "Ga 70 (6 O, was 5 O) 2.59 0.17 0.29", "O 134 (In3Ga) 2.60 0.20 0.14", "O 121 (In4) 2.64 0.75 0.54", "O 98 (In4, was In3) 2.66 0.53 0.57", "O 114 (In3) 2.73 0.16 0.33", "O 100 (In3Ga) 2.91 0.36 0.28", "O 128 (In4) 2.92 0.14 0.27", "O 76 (In4) 2.92 0.18 0.27", "O 103 (In3Ga) 2.94 0.10 0.03", "In 21 (5 O, was 6 O) 2.97 0.18 0.07", "O 73 (In4) 3.02 0.36 0.01", "O 117 (In4) 3.04 0.44 0.30", "O 160 (In4) 3.05 0.47 0.36", "O 112 (In4) 3.05 0.13 0.03", "O 178 (In3, was In4) 3.07 -0.28 0.02", "O 133 (In2Ga) 3.16 -0.18 0.08", "In 24 (5 O) 3.16 0.15 0.10", "In 44 (6 O) 3.25 -0.08 0.02", "O 102 (In4) 3.27 0.43 0.29", "O 93 (In4) 3.29 -0.01 0.21", "In 5 (6 O) 3.31 0.41 0.13", "In 1 (6 O) 3.43 -0.04 0.08", "In 2 (5 O) 3.52 0.05 0.27", "In 19 (6 O) 3.69 0.12 0.25", "In 42 (5 O) 3.72 0.15 0.11", "In 0 (6 O) 3.76 0.12 0.12", "O 77 (In3Ga) 3.78 0.17 0.03", "O 164 (InGa2) 3.83 -0.09 0.11", "O 81 (In4) 3.84 0.39 0.27", "In 27 (5 O) 3.93 0.13 0.10"]}, "initial-state_shifts_in_r²SCAN_of_the_cell's_106_O_other_than_a_hydroxyl's": {"mean_change_from_the_perfect_film_of_the_20_within_4_Å_eV": 0.23, "greatest_eV": {"here": 0.77, "at_the_same_sites_in_the_perfect_film": 0.73}, "number_over_+0.8_eV": {"here": 0, "at_the_same_sites_in_the_perfect_film": 0}}, "rough_addition_to_the_shifts_beside_the_defect_if_it_were_alone,_with_no_background_or_free_carriers,_as_a_point_charge_in_the_film's_calculated_static_permittivity_eV": 0.34, "mean_seconds_for_one_hole_on_16_vCPUs,_with_the_last_two_starting_from_r²SCAN's_orbitals": {"the start in PBEsol": 334, "r²SCAN": 522, "LAK": 741, "HSE06": 2968}, "run_times": ["r²SCAN ground state, with core levels and field gradients, in VASP, 2 runs (180 to 181 atoms): 429 to 552 s each on 16 vCPUs (AMD EPYC).", "single points with a core hole in r²SCAN, then LAK, then HSE06, in VASP, 2 runs (181 atoms): 3,926 to 5,207 s each on 16 vCPUs (AMD EPYC, Intel Xeon).", "LAK ground state, with core levels and field gradients, in VASP (181 atoms): 994 s on 16 vCPUs (Intel Xeon).", "HSE06 ground state, with core levels and field gradients, in VASP (181 atoms): 3,099 s on 16 vCPUs (Intel Xeon)."]}